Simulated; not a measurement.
{"formula": "Zr5Co6Zn", "space_group": "Immm", "property": "relaxed structure and formation energy", "method": {"name": "r²SCAN", "program": "dft", "known_error": "On magnetic metals in our tests, it missed measured formation enthalpies by 0.08 eV per atom and volumes by 2% on average. Its competing phases and elements may have used any of our builds. Put on one zero, their energies agreed within 0.13 meV per atom in nine of ten, but about one magnetic run in fifty ended in another state."}, "notes": ["A learned potential took the relaxation's first steps, and DFT finished it. No distortion of lower symmetry was looked for, except any that an order of spins or orbitals brings, so the crystal may be unstable against one.", "The hull is built from a list of measured and predicted phases of these elements, in the same method. Most of those were relaxed by a learned potential and then loosely by DFT, which in a few left the potential's cell as it was.", "In our tests the cohesive energies of 22 transition metals missed by 0.4 eV per atom on average, and a compound carries its elements' errors in proportion.", "The states at the Fermi level are averaged over about 0.1 eV.", "A label such as Zr1 counts that element's sites, in the structure's order.", "The formation energy is relative to ω-Zr (lower in r²SCAN than its usual form), ferromagnetic fcc Co (lower in r²SCAN than its usual form) and hcp Zn.", "Our list of phases has no other structure of this formula, so none was compared.", "r²SCAN puts the magnetic metals Cr, Fe and Co too low in energy beside many of their compounds, so one that has been made can seem unstable, most of all where that element is among its competing phases. In our tests, the formation energies of CoSb, Co₂P, Zr₂Co, HfCo₂, FeGe, FeSi and Cr₃Si lay about 0.1 to 0.2 eV per atom above measured ones, but those of Pt's alloys with Cr or Fe (CrPt₃, FePt, FePt₃ and Fe₃Pt) lay about as far below.", "r²SCAN can give a metal moments that are too large, or that the real one lacks, and can choose the wrong order."], "structure": {"cell": {"a": 4.445, "b": 6.33, "c": 13.362}, "sites": [["Zr", "2a", 0, 0, 0], ["Zr", "4i", 0, 0, 0.346], ["Zr", "4j", 0.5, 0, 0.1704], ["Co", "4h", 0, 0.2639, 0.5], ["Co", "8l", 0, 0.2455, 0.1689], ["Zn", "2d", 0.5, 0, 0.5]], "relaxed_in": "r²SCAN", "before_relaxation": {"source": "a guess, made by putting other elements into a known structure and scaling its cell", "space_group": "Immm", "cell": {"a": 4.411, "b": 6.272, "c": 13.243}, "sites": [["Zr", "2a", 0, 0, 0], ["Zr", "4i", 0, 0, 0.3417], ["Zr", "4j", 0.5, 0, 0.1688], ["Co", "4h", 0, 0.2641, 0.5], ["Co", "8l", 0, 0.2434, 0.171], ["Zn", "2d", 0.5, 0, 0.5]]}}, "values": {"formation_energy_eV_per_atom": -0.269, "energy_above_hull_meV_per_atom": 30, "cohesive_energy_eV_per_atom": 5.13, "band_gap_eV": 0.0, "states_at_fermi_level_per_eV_per_atom": 0.38, "unenhanced_sommerfeld_coefficient_mJ_per_K2_per_mol_of_atoms": 0.9, "density_g_per_cm3": 7.73, "volume_Å3_per_atom": 15.66, "magnetic_order": "ferromagnetic", "kind_of_order_is_decided_in_this_method": true, "net_moment_μB_per_formula_unit": 4.42, "dimensions_of_bonding": 3, "is_polar": false, "nearest_neighbours_Å": {"Zr–Co": 2.65, "Co–Zn": 2.77}, "neighbours": {"Zr1": "8 Co (4 at 2.68 and 4 at 2.74 Å), 2 Zn at 3.16 Å and 4 Zr at 3.18 Å", "Zr2": "8 Co (2 at 2.65, 4 at 2.75 and 2 at 2.83 Å), 2 Zn at 3.03 Å and 4 Zr (2 at 3.17 and 2 at 3.23 Å)", "Zr3": "8 Co (2 at 2.68, 4 at 2.71 and 2 at 2.72 Å) and 6 Zr (2 at 3.17, 2 at 3.18 and 2 at 3.23 Å)", "Co1": "6 Zr (2 at 2.65, 2 at 2.68 and 2 at 2.72 Å), 2 Zn at 2.78 Å and 5 Co (1 at 2.99 and 4 at 3.17 Å)", "Co2": "7 Zr at 2.68 to 2.83 Å, 1 Zn at 2.77 Å and 6 Co at 3.10 to 3.22 Å", "Zn": "8 Co (4 at 2.77 and 4 at 2.78 Å) and 6 Zr (4 at 3.03 and 2 at 3.16 Å)"}, "lowest_mixture_of_other_formulas": [{"formula": "ZrCo", "space_group": "Pm-3m", "share_of_atoms": 0.662, "formation_energy_eV_per_atom": -0.318, "structure_is_from": "the Materials Project"}, {"formula": "Zr6Co23", "space_group": "Fm-3m", "share_of_atoms": 0.213, "formation_energy_eV_per_atom": -0.195, "structure_is_from": "the Materials Project"}, {"formula": "ZrZn2", "space_group": "Fd-3m", "share_of_atoms": 0.125, "formation_energy_eV_per_atom": -0.374, "structure_is_from": "the Materials Project"}], "energy_above_that_mixture_meV_per_atom": 30}, "run_times": {"relaxation_and_ground_state": ["The learned potential PET-OMat, first guess at the structure, which DFT may not use (12 atoms): 11 s on 4 vCPUs (AMD EPYC).", "r²SCAN single point, 8 runs (12 atoms): from 11 s (48 k-points, spin-polarised) to 39 s (200 k-points, spin-polarised, light settings) on 4 vCPUs (AMD EPYC), summing to 3.5 min.", "r²SCAN single point, 18 runs (spin-polarised): from 9 s (12 atoms, 240 k-points, light settings) to 78 s (24 atoms, 240 k-points) on 16 vCPUs, summing to 7.5 min.", "r²SCAN relaxation, 5 runs (spin-polarised): from 12 s (12 atoms, 192 k-points, 5 steps) to 69 s (24 atoms, 120 k-points, 5 steps) on 16 vCPUs (AMD EPYC), summing to 3.1 min.", "r²SCAN single point with band energies (12 atoms, 480 k-points, bands at 220 k-points, spin-polarised): 28 s on 16 vCPUs (AMD EPYC).", "Together these used 3.2 vCPU-hours."]}}